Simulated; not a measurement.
{"formula": "ZrMo2O8", "space_group": "C2/m", "property": "a calculation that gave no result", "of": {"calculation": "a search for hops in a learned potential", "settings": {"ion": "O", "by": "vacancy"}}, "method": {"name": "a search for hops in a learned potential, for the crystal as relaxed in r²SCAN+rVV10", "program": "UPET 0.3.1, and the DFT code"}, "notes": ["The remaining notes are on the crystal's structure and ground state.", "In a wide-gap oxide of Ti, V, Nb, Ta, Mo or W, the gap in r²SCAN+rVV10 is typically 0 to 15% below the measured edge of absorption, by our tests."], "caution": "The crystal's structure or ground state is in some doubt; see the notes after the results.", "structure": {"cell": {"a": 9.713, "b": 6.024, "c": 5.383, "beta": 94.35}, "sites": [["Zr", "2a", 0, 0, 0], ["Mo", "4i", 0.3452, 0, 0.3172], ["O", "4i", 0.1612, 0, 0.284], ["O", "4i", 0.3882, 0, 0.6325], ["O", "8j", 0.107, 0.2446, 0.8243]], "relaxed_in": "r²SCAN+rVV10", "starting_structure": "a calculated one from the Materials Project"}, "ground_state": {"method": "r²SCAN+rVV10", "program": "dft", "energy_above_hull_meV_per_atom": 26, "magnetic_order": "none"}, "notes_on_the_results": {"notes": ["No barrier is given for O by vacancies, since the search in the learned potential failed to reach the saddle of a hop that may decide the barrier, and a second search, in PET-OMat, gave no sound path either. So DFT had no sound path to calculate. The search ran in the learned potential PET-MAD, in a supercell of 66 atoms that repeats every 9.7 Å, with the crystal's lattice held. The vacancy and its saddles were then relaxed again in a cell of 264 atoms (15.1 Å), whose energies are given. The potential has no notion of charge. The vacancy is lowest at O2 (1 atom of Mo has moved 1.6 Å). It is 1.55 eV higher at O3. A plain vacancy at O1 isn't stable. Energies are counted from the vacancy's lowest form. The vacancy's lowest hops are one from O3 to O3, in which 2 atoms move, but not in step, by 2.89 and 2.82 Å, with its saddle at 1.85 eV; one from O2 to O2, in which 2 atoms move together, by 3.09 and 3.09 Å, at 2.37 eV; one from O2 to O3, in which 2 atoms move together, by 3.34 and 3.09 Å, at 3.41 eV; one from O3 to O3, in which 2 atoms move, but not in step, by 3.01 and 2.82 Å, at 4.06 eV; another from O3 to O3, in which 2 atoms move, but not in step, by 3.01 and 2.82 Å, at 4.06 eV. Of 36 candidate hops, 11 were followed to a saddle, and 4 of those proved to be several hops in a row. As the potential relaxes them, without DFT, the hops that it followed to a saddle cross the crystal along b at 1.85 eV, which is at best an upper limit. That figure doesn't count as a value. Halfway along, and roughly relaxed by the potential in the smaller cell, one hop whose saddle wasn't reached lies at 1.14 eV. The search broke down there, so that is no result. The search was then repeated with PET-OMat as the potential. As the potential relaxes them, without DFT, the hops that it followed to a saddle cross the crystal in the ab plane at 1.96 eV, which fails a check and may be far off. That figure doesn't count as a value. Halfway along, and roughly relaxed by the potential in the smaller cell, one hop whose saddle wasn't reached lies at 1.22 eV. The search broke down there, so that is no result. Its band had its highest image at 41.93 eV when given up, which is no result either. Every barrier, place, length and energy here, but the perfect crystal's, comes from structures that the learned potential relaxed and DFT didn't. Fixed settings of the search for hops, unless a run says otherwise: BFGS relaxes the defect's forms to 0.015 eV/Å or for 150 steps, whichever comes first. Each hop is first relaxed halfway along, in up to 5 of the roomiest ways past the atoms in between. Only hops that may bear on a barrier, and a few more, get a band, by one of those ways. Another way gets one only if its middle lies below that band's top, so a lower way can be missed. A band starts with 5 to 9 images between its ends, and has springs of 1 eV/Å² and the improved tangent. FIRE moves it to 0.3 eV/Å or for 25 steps, and then, with its top image climbing and looser limits for the others, to 0.04 eV/Å or for 80 steps. A band that passes a resting place is split there. A top image that hasn't settled is then moved on its own, by BFGS. A hop is given up if its ends relax to other places, if over 0.12 eV/Å is left on its top image, or if an atom jumps over 2.2 Å between images. In a larger cell BFGS relaxes each form and saddle to 0.01 eV/Å or for 110 steps, with a saddle kept from moving along its band. Any band still running 120 minutes into the search is stopped, and so is any relaxation at 180 minutes. Within one search, any second potential only recalculates the energies, with no atom moved, and its figures aren't given here.", "The remaining notes are on the crystal's structure and ground state.", "The crystal's relaxation moved far from the starting structure.", "The crystal lies 26 meV per atom above another structure of this formula, a measured one (COD 1540280) in space group C2/c."]}, "run_times": {"this_calculation": ["The learned potential PET-MAD, relaxations and nudged elastic bands for a vacancy's hops, then single points of the smaller cell in PET-OMat (65 atoms, at least 11 paths, minima and saddles relaxed again with 263 atoms): 1.7 h on 16 vCPUs (AMD EPYC).", "The learned potential PET-OMat, relaxations and nudged elastic bands for a vacancy's hops, then single points of the smaller cell in PET-MAD (65 atoms, at least 15 paths, minima and saddles relaxed again with 263 atoms): 88 min on 16 vCPUs (AMD EPYC).", "Together these used 51 vCPU-hours."]}}